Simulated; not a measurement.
{"formula": "MnSnTeO6", "space_group": "P-31c", "property": "effective masses", "method": {"name": "r²SCAN+U without spin–orbit coupling or phonons, as the bare bands' conductivity masses, averaged over each edge's carriers at 300 K", "program": "The DFT code and BoltzTraP2 26.3.1"}, "notes": ["A carrier's mass is the harmonic mean over directions.", "The distance to the next band is the least at one k-point, among the states within 0.1 eV of the edge.", "The moments are held in their order, which a real crystal may have lost at 300 K. Another order, even of nearly the same energy, can halve or double a heavy mass.", "These masses can depend strongly on the U, and with the same U two codes differed by a quarter in one of our tests. Real carriers in such a crystal may hop as small polarons, which are left out.", "The remaining notes are on the crystal's structure and ground state.", "In our tests on oxides of divalent Mn or Ni, the gap in r²SCAN with a U was mostly too narrow, by up to 1.8 eV.", "r²SCAN+U can choose the wrong magnetic order, or give one to a crystal that really has none."], "caution": "Some of these results are doubtful; see the notes after them.", "structure": {"cell": {"a": 5.244, "c": 9.256}, "sites": [["Mn", "2b", 0, 0, 0], ["Sn", "2c", "1/3", "2/3", 0.25], ["Te", "2d", "2/3", "1/3", 0.25], ["O", "12i", 0.019, 0.3661, 0.6344]], "relaxed_in": "r²SCAN+U (U = 1.7 eV on Mn)", "starting_structure": "a calculated one from the Alexandria database"}, "values": {"electron_mass_mₑ": 0.34, "electron_masses_by_direction_mₑ": {"in the ab plane": 0.32, "along c": 0.39}, "electron_density_of_states_mass_mₑ": 0.33, "effective_density_of_conduction_states_at_300_K_per_cm3": 4.8e+18, "conduction_bottom_at": "Γ", "distance_to_the_next_conduction_band_of_its_spin_eV": 1.41, "hole_mass_mₑ": 16, "hole_masses_by_direction_mₑ": {"in the ab plane": 14, "along c": 24}, "hole_density_of_states_mass_mₑ": 20, "effective_density_of_valence_states_at_300_K_per_cm3": 2.3e+21, "valence_top_at": "Γ", "distance_to_the_next_valence_band_of_its_spin_eV": 0.0}, "ground_state": {"method": "r²SCAN+U", "program": "dft", "energy_above_hull_meV_per_atom": 49, "magnetic_order": "antiferromagnetic"}, "notes_on_the_results": {"notes": ["Two bands of one spin meet at the valence top, to within 5 meV.", "The remaining notes are on the crystal's structure and ground state.", "The crystal lies 49 meV per atom above another structure of this formula, one from OQMD in space group P321.", "In rougher runs, whose k-points may differ, another magnetic order lies only 2.6 meV per Mn above the one that is given, and has a gap in r²SCAN+U that is about 0.3 eV narrower."], "on_the_method": {"known_error": "We have no test on magnets or on bands as narrow as its holes', whose masses depend strongly on the functional and the U, and whose real carriers often hop as small polarons."}}, "run_times": {"this_property": ["r²SCAN+U single point with band energies, 5 runs (18 atoms, 196 k-points, spin-polarised): from 13 s (bands at 56 k-points) to 35 s (bands at 227 k-points) on 16 vCPUs (AMD EPYC), summing to 2.1 min.", "BoltzTraP2, band interpolation and Boltzmann transport (18 atoms, 6 bands, 309 irreducible k-points): 5 s on 4 vCPUs (AMD EPYC).", "Together these used 34 vCPU-minutes."]}}